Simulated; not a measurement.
{"formula": "TlInGa2Br8", "space_group": "I-4m2", "property": "relaxed structure and formation energy", "method": {"name": "r²SCAN+rVV10", "program": "our DFT code"}, "notes": ["A learned potential took the relaxation's first steps, and DFT finished it. No distortion of lower symmetry was looked for, except any that an order of spins or orbitals brings, so the crystal may be unstable against one.", "The values with spin–orbit coupling rest on a further run, with no atom moved. All the others leave it out. In our tests on six compounds, our DFT code and VASP differed by 0.01 eV per atom on average in the coupling's effect on the formation energy.", "The hull is built from a list of measured and predicted phases of these elements, in the same method. Most of those were relaxed by a learned potential and then loosely by DFT, which in a few left the potential's cell as it was.", "Without spin–orbit coupling, which lowers free atoms of Tl, Pb, Bi and Po, the cohesive energy is too high.", "A label such as Ga1 counts that element's sites, in the structure's order.", "The formation energy is relative to hcp Tl, fcc In, α-Ga and solid Br₂.", "Our list of phases has no other structure of this formula, so none was compared.", "Without spin–orbit coupling, the gap in r²SCAN+rVV10 of a halide of Tl or Pb is typically about 10% too narrow.", "With spin–orbit coupling a gap in r²SCAN+rVV10 is usually too narrow, so it needn't be nearer the real one than the gap without."], "values": {"formation_energy_eV_per_atom": -0.906, "energy_above_hull_meV_per_atom": 41, "cohesive_energy_eV_per_atom": 2.82, "band_gap_eV": 2.84, "gap_is_direct": true, "least_direct_gap_eV": 2.84, "density_g_per_cm3": 4.18, "volume_Å3_per_atom": 36.39, "magnetic_order": "none", "formation_energy_with_spin_orbit_eV_per_atom": -0.887, "band_gap_with_spin_orbit_eV": 2.66, "least_direct_gap_with_spin_orbit_eV": 2.69, "dimensions_of_bonding": 3, "is_polar": false, "nearest_neighbours_Å": {"Ga–Br": 2.34, "In–Br": 3.29, "Tl–Br": 3.3}, "neighbours": {"Tl": "8 Br (4 at 3.30 and 4 at 3.39 Å) [distorted TlBr₈ triangular dodecahedron]", "In": "8 Br (4 at 3.29 and 4 at 3.37 Å) [distorted InBr₈ triangular dodecahedron]", "Ga1": "4 Br at 2.34 Å [GaBr₄ tetrahedron]", "Ga2": "4 Br at 2.34 Å [GaBr₄ tetrahedron]", "Br1": "1 Ga at 2.34 Å, 1 In at 3.29 Å and 1 Tl at 3.39 Å", "Br2": "1 Ga at 2.34 Å, 1 Tl at 3.30 Å and 1 In at 3.37 Å"}, "lowest_mixture_of_other_formulas": [{"formula": "InGaBr4", "space_group": "P2/c", "share_of_atoms": 0.5, "formation_energy_eV_per_atom": -0.9, "structure_is_from": "the Materials Project"}, {"formula": "TlGaBr4", "space_group": "P2_1/c", "share_of_atoms": 0.5, "formation_energy_eV_per_atom": -0.996, "structure_is_from": "the Materials Project"}], "energy_above_that_mixture_meV_per_atom": 41}, "structure": {"cell": {"a": 10.2, "c": 8.393}, "sites": [["Tl", "2a", 0, 0, 0], ["In", "2c", 0, 0.5, 0.25], ["Ga", "2b", 0, 0, 0.5], ["Ga", "2d", 0, 0.5, 0.75], ["Br", "8i", 0.1853, 0, 0.6647], ["Br", "8i", 0.3163, 0, 0.0837]], "relaxed_in": "r²SCAN+rVV10", "before_relaxation": {"source": "a calculated one from the Alexandria database", "space_group": "I-4m2", "cell": {"a": 10.714, "c": 8.526}, "sites": [["Tl", "2a", 0, 0, 0], ["In", "2c", 0, 0.5, 0.25], ["Ga", "2b", 0, 0, 0.5], ["Ga", "2d", 0, 0.5, 0.75], ["Br", "8i", 0.1775, 0, 0.6663], ["Br", "8i", 0.3241, 0, 0.0818]]}}, "notes_on_the_results": {"notes": ["Through its 8 Br, Tl shares edges with 4 In and 2 Ga, and corners with 4 Ga. Through its 8 Br, In shares edges with 4 Tl and 2 Ga, and corners with 4 Ga. Through its 4 Br, Ga1 shares edges with 2 Tl, and corners with 4 In. Through its 4 Br, Ga2 shares edges with 2 In, and corners with 4 Tl.", "No moments survive from a start with parallel spins.", "The band gap is direct, at the zone-boundary point k = (0.5, 0.5, 0). The conduction bands are as low at the zone-boundary point k = (0.5, 0.5, 0.5), to within 0.01 eV. Here k is in the reciprocal axes of the conventional cell."], "on_the_method": {"known_error": "On compounds with a large volume per atom in our tests, it missed measured formation enthalpies by 0.06 eV per atom and volumes by 1.7% on average. Its competing phases and elements may have used any of our builds. Put on one zero, their energies agreed within 0.13 meV per atom in nine of ten, but about one magnetic run in fifty ended in another state."}}, "run_times": {"relaxation_and_ground_state": ["The learned potential PET-MAD, first guess at the structure, which DFT may not use (12 atoms): 14 s on 4 vCPUs (AMD EPYC).", "Our DFT code, r²SCAN+rVV10 single point, 2 runs (12 atoms, 3×3×3 k-mesh): 13 s and 18 s (spin-polarised) on 4 vCPUs (Intel Xeon).", "Our DFT code, r²SCAN+rVV10 relaxation (12 atoms, 3×3×3 k-mesh, 6 steps): 28 s on 4 vCPUs (Intel Xeon).", "Our DFT code, r²SCAN+rVV10 relaxation (12 atoms, 5×5×5 k-mesh, 2 steps): 22 s on 16 vCPUs (Intel Xeon).", "Our DFT code, r²SCAN+rVV10 single point with band energies, 3 runs (12 atoms, 3×3×3 k-mesh): from 9 s (bands at 38 k-points) to 9 s (bands at 34 k-points) on 16 vCPUs (Intel Xeon), summing to 27 s.", "Our DFT code, r²SCAN+rVV10+SOC single point with band energies, 2 runs (12 atoms, 3×3×3 k-mesh): 11 s (with a search for the band edges over many further k-points) and 13 s (bands at 11 k-points) on 16 vCPUs (Intel Xeon).", "Together these used 24 vCPU-minutes."]}}